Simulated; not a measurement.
{"formula": "La10Sb3Te3", "space_group": "P-62m", "property": "Bader charges", "method": {"name": "r²SCAN+rVV10, with Bader's analysis of an all-electron density by linearised augmented plane waves (LAPW), on the structure that was relaxed by PAW", "program": "The DFT code, after a first analysis in the DFT code", "known_error": "LAPW is used since a first analysis by PAW showed a very flat density between the atoms. There a small change of the density can create, remove or multiply the electrons outside the atoms, and the DFT code warns that even a small error or strain can change an atom's charge by over 1 e. We give no figure for LAPW's own error, and these values are for one functional, one volume and one k-mesh, and for its default basis. A larger basis can still change or remove a faint maximum."}, "notes": ["Sites are numbered by element in the order of the structure's list, and are given only where an element's atoms differ by 0.05 e or more.", "A Bader charge is not an oxidation state: in a salt it's usually smaller, and in an alloy it also counts how the atoms share the space.", "Our own script averages the atoms' charges, and gives any maximum of the density on a bond between two like atoms of a non-metal or metalloid to those atoms.", "Electrons between the atoms, as in an electride, count as an atom's unless the density has a maximum there.", "The values leave out spin–orbit coupling."], "structure": {"cell": {"a": 9.535, "c": 6.56}, "sites": [["La", "3f", 0.257, 0, 0], ["La", "3g", 0.7426, 0, 0.5], ["La", "4h", "1/3", "2/3", 0.2478], ["Sb", "3f", 0.6167, 0, 0], ["Te", "3g", 0.3827, 0, 0.5]], "relaxed_in": "r²SCAN+rVV10", "starting_structure": "a calculated one from the Alexandria database"}, "values": {"mean_charges_e": {"La": 1.01, "Sb": -1.77, "Te": -1.5}, "charges_of_unlike_sites_e": {"La1": 1.12, "La2": 1.02, "La3": 0.92}, "mean_basin_volumes_Å3": {"La": 28.2, "Sb": 39.0, "Te": 37.6}, "electrons_outside_the_atoms_per_formula_unit": 0.3}, "ground_state": {"method": "r²SCAN+rVV10", "program": "dft", "energy_above_hull_meV_per_atom": 31, "magnetic_order": "none"}, "notes_on_the_results": {"notes": ["The density has maxima away from the nuclei, whose 0.30 electrons per formula unit belong to no atom.", "Those maxima are faint: on the way to a nearby nucleus the density falls by at most 0.44%. The charges of a formula unit's atoms add up to the electrons outside the atoms, and so depend on them too.", "No other run in this record confirms LAPW's figures."]}, "run_times": {"this_property": ["r²SCAN+rVV10 single point with Bader charges (16 atoms, 216 k-points): 35 s on 16 vCPUs (AMD EPYC).", "r²SCAN+rVV10 all-electron LAPW single point with Bader charges (16 atoms, 216 k-points): 8.4 min on 4 vCPUs (Intel Xeon).", "Together these used 43 vCPU-minutes."]}}